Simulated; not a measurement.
{"formula": "MgTe", "space_group": "P6_3/mmc", "property": "point defect", "of": {"defect": "N on Te's site"}, "method": {"name": "HSE06 supercell at one k-point, with the atoms held where r²SCAN+rVV10 left them after a search in PBEsol, and corrected for its size", "program": "VASP 6.6.1, with our DFT code for the band gap and the permittivities, and pydefect 0.10.1 for the correction", "known_error": "Only two deep acceptors' levels were checked, which were 0.06 and 0.13 eV deeper than measured; it binds localised holes less deeply than our study in r²SCAN, by up to 2 eV in the widest gaps."}, "notes": ["Charges from +1 to −1 were calculated, in a supercell of 48 atoms whose images lie 10.8 Å apart. There, at one mean-value k-point, away from Γ, VASP relaxed eight defect structures with PBEsol, and then, with r²SCAN+rVV10, the best at each charge that the defect held. A relaxation stops, often at its first step in the second functional, once it is predicted to gain under 4 meV more in the first or 8 meV in the second, and that gain is counted. One that runs out of steps may have up to 50 meV left. The size correction (after Kumagai and Oba) uses a static permittivity of 16.5 to 19.9 by axis.", "Only the nearest neighbours are listed, so longer bonds may be left out.", "The remaining notes are on the crystal's structure and ground state.", "The gap in r²SCAN+rVV10 is typically 20 to 30% too narrow, by our tests.", "With spin–orbit coupling a gap in r²SCAN+rVV10 is usually too narrow, so it needn't be nearer the real one than the gap without."], "caution": "Some of these results are doubtful; see the notes after them.", "structure": {"cell": {"a": 4.191, "c": 6.839}, "sites": [["Mg", "2a", 0, 0, 0], ["Te", "2c", "1/3", "2/3", 0.25]], "relaxed_in": "r²SCAN+rVV10", "starting_structure": "a calculated one from the Open Quantum Materials Database"}, "values": {"host_band_gap_eV": 1.51, "stable_charges": [1, -1], "further_charges_may_be_stable": true, "transition_levels": [{"charges": "+1/-1", "above_valence_band_eV": 0.03, "below_conduction_band_eV": 1.48}]}, "ground_state": {"method": "r²SCAN+rVV10", "program": "our DFT code", "energy_above_hull_meV_per_atom": 23, "magnetic_order": "none"}, "notes_on_the_results": {"notes": ["VASP then ran HSE06 on three of the defect's structures and on the perfect cell, with the atoms held. Those are the states that were stable in r²SCAN or might become so, and the hybrid hasn't tested any other charge. The valence-band top is the perfect cell's highest level, moved by r²SCAN's step from its k-point to the true top, and the gap of 1.5 eV is HSE06's by our DFT code. These values leave out spin–orbit coupling, which narrows the ground state's gap by 0.25 eV.", "As the Fermi level rises through the gap, the defect's charge goes from +1 to −1. (+1/−1) lies 0.03 eV above the valence-band top and 1.48 eV below the conduction-band bottom. It takes more than one electron at once, but there the charge 0 lies 0.01 eV higher by a hydrogen-like estimate, so near that a negative U isn't shown.", "Counting from the valence-band top, the study from r²SCAN+rVV10's energies, in the same gap, has (0/−1) at 0.28 eV. That study's energy at a charge of 0 isn't plain r²SCAN's, whose self-interaction tends to spread a carrier. The trapped hole's energy is taken from its orbital, as calculated in the same structure without that carrier.", "At a charge of −1, it has 4 Mg at 2.02 to 2.08 Å, where Te had 6 Mg at 2.96 Å (of which 2 Mg are now 3.59 to 3.67 Å away), and lies 0.5 Å off the site, and 3 Mg atoms have moved 0.8 to 1.1 Å towards the defect's site. At a charge of +1, it has 3 Mg at 2.07 to 2.09 Å and 1 Te at 2.17 Å, where Te had 6 Mg at 2.96 Å (of which 3 Mg are now 4.19 to 4.86 Å away), and lies 1.8 Å off the site, and one Mg atom has moved 1.1 Å off its site.", "In HSE06 some of the charge is in a band at a charge of 0, so that state is left out.", "These further numbers aren't settled. A state at a charge of 0 isn't counted, since some of the charge is in a band. If it is counted, then by HSE06's own states, at +1, 0 and −1, (0/−1) lies 0.08 eV above the valence-band top. The energy of so spread a hole depends on the cell. At its one k-point, the perfect crystal's highest filled level lies 0.18 eV below the valence-band top, and the hole gains up to 0.10 eV by exchange with itself.", "No starting structure put a second hole into the first one's distortion, so a state with two may lie lower than any here, which would deepen its level or add one.", "A charge of 0 came out stable in r²SCAN, and here its energy is only an estimate, so the level that skips it may be false.", "The level (+1/−1) lies so near the valence-band top that the charge +1 may not be stable.", "The remaining notes are on the crystal's structure and ground state.", "The crystal lies 23 meV per atom above another structure of this formula, a measured one (COD 1538744) in space group P6_3mc."]}, "run_times": {"this_property": ["Our DFT code, r²SCAN single point, 2 runs (4 atoms): 4 s (144 k-points) and 6 s (486 k-points) on 4 vCPUs (AMD EPYC).", "Our DFT code, r²SCAN single point with band energies, 3 runs (4 atoms): from 3 s (144 k-points, bands at 21 k-points) to 7 s (144 k-points, bands at 65 k-points) on 4 vCPUs (AMD EPYC), summing to 15 s.", "Our DFT code, HSE06 single point with band energies (4 atoms, 196 k-points, bands at 2 k-points): 23 s on 16 vCPUs (AMD EPYC).", "Our DFT code, r²SCAN DFPT Γ-point phonons, permittivity and Born charges with their ground state (4 atoms, 196 k-points, 600-point k-mesh for the density and further k-points of its own for the field's response): 49 s on 4 vCPUs (AMD EPYC).", "pydefect, finite-size charge corrections, 16 runs: 2 to 4 s each on 4 vCPUs (AMD EPYC), summing to 35 s.", "Its runs, timed or not, include those on the perfect crystal, and the semilocal search for the defect's structures."]}}